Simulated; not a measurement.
{"formula": "Mg2InPaO6", "space_group": "R3", "property": "refractive index and optical absorption", "method": {"name": "r²SCAN by independent particles, moved to HSE06's gap, without excitons, local fields, phonons or spin–orbit coupling", "program": "dft", "known_error": "In our tests on 54 crystals with direct gaps over 1.2 eV, it missed the refractive index measured below the gap by 3% on average, while Abbe numbers were about a quarter too high, and absorption near the edge was often only half the measured."}, "notes": ["If p, d or f levels of Pa form a band edge, spin–orbit coupling mixes them, which can brighten a weak or forbidden transition, though not one that parity forbids. r²SCAN misplaces the f levels of Pa, so the transitions from or to them are unreliable.", "The onsets share the error of HSE06's gap. In our three tests on gaps that end in an empty f level, HSE06 without spin–orbit coupling lay 0 to 1.1 eV above the measured optical gap.", "Coordinates of k are in the reciprocal axes of the conventional cell.", "The remaining notes are on the crystal's structure and ground state.", "Few compounds of Pa have been made, so a missing competing phase is likelier than usual.", "Where empty 5f levels set the gap, that in r²SCAN can be far narrower than a hybrid functional's, and we haven't tested it against measurement.", "With spin–orbit coupling a gap in r²SCAN is usually too narrow, so it needn't be nearer the real one than the gap without."], "caution": "Some of these results are doubtful; see the notes after them.", "values": {"refractive_index_at_long_wavelengths": 1.92, "electronic_permittivity": 3.69, "refractive_index_at_589_nm": 1.95, "refractive_index_at_589_nm_by_polarisation": {"across c": 1.96, "along c": 1.94}, "birefringence_at_long_wavelengths": 0.013, "birefringence_at_589_nm": 0.013, "abbe_number": 41, "onset_of_direct_absorption_at_1_per_μm_eV": 5.28, "onset_above_band_gap_eV": 0.26, "onset_of_direct_absorption_at_10_per_μm_eV": 5.82, "direct_absorption_at_589_nm_per_μm": 0, "efficiency_of_an_ideal_solar_cell_0.5_μm_thick_by_direct_absorption_percent": 0.0}, "structure": {"cell": {"a": 5.413, "c": 14.418}, "sites": [["Mg", "3a", 0, 0, 0], ["Mg", "3a", 0, 0, 0.4989], ["In", "3a", 0, 0, 0.2105], ["Pa", "3a", 0, 0, 0.7104], ["O", "9b", 0.0134, 0.3056, 0.6051], ["O", "9b", 0.0197, 0.711, 0.1036]], "relaxed_in": "r²SCAN", "starting_structure": "a calculated one from the Alexandria database"}, "ground_state": {"method": "r²SCAN", "program": "dft", "energy_above_hull_meV_per_atom": 58, "magnetic_order": "none"}, "notes_on_the_results": {"notes": ["Every transition is moved up by 1.56 eV, which makes the least direct gap 5.18 eV, as in HSE06. The band gap in HSE06 is 5.02 eV, and without phonons nothing is absorbed between the two.", "The transition across r²SCAN's least direct gap, at the zone-boundary point k = (0.5, 0, 0.5), is weak: its Kane energy 2|p|²/m is 0.02 eV, as a mean over polarisations (0.02 across c and 0.03 along c). No transition at that point up to 3.0 eV higher has a mean Kane energy of 1 eV.", "The polarisations' onsets lie close together: their spread, from where one reaches 1 per μm to where all do, is 0.01 eV.", "Up to 12 eV, the mean ε₂, smoothed by 0.1 eV, has peaks of 4.3 at 7.7 eV, 3.3 at 9.9 eV and 3.9 at 10.8 eV.", "Spin–orbit coupling, which is left out, narrows the least direct gap by 0.17 eV, and may move the onsets by as much."]}, "run_times": {"this_property": ["HSE06 single point with band energies (10 atoms, 50 k-points, bands at 2 k-points): 40 s on 16 vCPUs (AMD EPYC).", "r²SCAN single point with independent-particle optics (10 atoms, 5×5×5 k-mesh, 82 bands, k·p interpolation between the k-points): 43 s on 4 vCPUs (Intel Xeon).", "r²SCAN single point with independent-particle optics (10 atoms, 5×5×5 k-mesh, 1 k-point for the optics, 29 empty bands): 24 s on 4 vCPUs (Intel Xeon).", "Together these used 15 vCPU-minutes."]}}